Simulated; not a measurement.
{"formula": "HfSiO4", "space_group": "I4_1/amd", "property": "a dopant's or impurity's charge states, levels and formation energy", "of": {"defect": "interstitial F"}, "series": ["Guests between the atoms in HfSiO4 (I4_1/amd)", "F between the atoms in different crystals"], "results": {"r²SCAN": {"method": {"name": "r²SCAN supercell at one k-point, searched from several starting structures in PBEsol, corrected for its size, and set against HSE06's band edges, with the energies of the states that are stable or nearly so from a larger supercell of 252 atoms", "program": "VASP 6.6.1 for the supercells and the alignment of the band edges, and our DFT code for the host's permittivities, gap in HSE06 and competing phases, with our own scripts for the search, the relaxations and the size correction", "known_error": "As it's run here, against 10 measured levels of interstitials (all in Si or Ge), this method was 0.08 eV off on average, or 7% of the gap (18% at worst), where guessing mid-gap is 27% off. Any that it didn't find in the gap (2) count as at its edge. That passed our mark. The tests of the method as it's run here weren't blind: the calculation, and our rules for which values count, were refined after results on those cases had been seen, though nothing was fitted to them. Localised holes have come out as much as 0.8 eV too deep, which for Zn in Ga₂O₃ was 108% of the measured depth. Formation energies were checked only for 8 interstitial 3d metals in Si, and were 0.43 eV (16%) from measured ones on average, and mostly too low.", "formation_energies": "They are VASP's, all raised by 0.06 eV, which is our DFT code's difference from it on single points at a charge of −1, each with its own elements. That is because VASP's PAW files here are lighter."}, "values": {"host_band_gap_in_HSE06_eV": 7.25, "stable_charges": [1, 0, -1], "further_charges_may_be_stable": true, "transition_levels": [{"charges": "+1/0", "above_valence_band_eV": null, "below_conduction_band_eV": null}, {"charges": "0/-1", "rests_on": "the carrier's orbital in the distorted cell without it, which avoids self-interaction", "above_valence_band_eV": 2.34, "below_conduction_band_eV": 4.9, "kind": "hole localised at the defect"}], "formation_energy_with_fermi_level_at_valence_band_top_eV": {"+1": 1.94, "0": 3.75, "-1": 6.09}, "formation_energy_with_fermi_level_in_mid_gap_eV": 2.47, "growth_for_these_energies": {"favours_the_defect": "most", "chemical_potentials_from_elements_at_0_K_eV": {"F": -2.73}, "in_equilibrium_with": ["O₂ gas at 1000 K and 1 bar", "solid SiO₂ from the Materials Project", "solid HfF₄ from the Materials Project"]}, "unpaired_electrons": {"+1": 0, "0": 1, "-1": 0}, "capture_of_a_carrier": {"charge_before": 0, "captures": "electron", "zero_phonon_line_eV": 4.9, "relaxation_energy_eV": 1.98, "mean_phonon_energy_meV": 74, "huang_rhys_factor": 26.8, "classical_barrier_to_nonradiative_capture_eV": 1.08, "emission_peak_if_radiative_eV": 2.92, "emission_width_at_300_K_eV": 0.95}}, "bader_charges": {"method": "Bader's partition of r²SCAN's density in our DFT code, on VASP's structures and spins, in units of e. They are usually much smaller than formal charges.", "by_the_cell's_charge": {"+1": {"guest": -0.89, "nearest_neighbours": [{"element": "Hf", "count": 1, "mean_charge": 2.8, "in_the_perfect_crystal": 2.81}, {"element": "Si", "count": 1, "mean_charge": 3.34, "in_the_perfect_crystal": 3.32}]}, "−1": {"guest": -0.92, "nearest_neighbours": [{"element": "Si", "count": 2, "mean_charge": 3.33, "in_the_perfect_crystal": 3.32}, {"element": "O", "count": 4, "mean_charge": -1.49, "in_the_perfect_crystal": -1.53}]}}}, "second_code": {"method": "Our DFT code repeated the stable states in r²SCAN as single points on VASP's structures and spins, with its own PAW files and its own energies of the elements. It then searched each for a lower electronic state, with the spin free and the atoms held. The structures, the band edges, any change in a larger supercell and any hydrogen-like estimate are taken from the first calculation, so those aren't checked. For a localised carrier only the closed shell at its structure was repeated, since its energy is taken from that.", "levels_above_valence_band": {"(0/−1)": {"VASP_eV": 2.34, "dft_eV": 2.38, "difference_as_percent_of_the_gap": 0.5}}, "formation_energy_from_the_elements_in_mid_gap": {"VASP_eV": -0.32, "dft_eV": -0.26, "difference_as_percent": 17.8}, "search_by_charge": {"+1": "It found no state more than 0.05 eV lower.", "−1": "It found no state more than 0.05 eV lower."}}}, "HSE06": {"method": {"name": "HSE06 supercell at one k-point, with the atoms relaxed from where r²SCAN left them after a search in PBEsol, and also from where the other hybrid did, and corrected for its size, with r²SCAN's changes of energy in a larger supercell of 252 atoms", "program": "Our DFT code, after the semilocal runs in VASP 6.6.1, with our own scripts for the search, the relaxations and the size correction", "known_error": "As it's run here, against 9 measured levels of interstitials (all in Si or Ge), this method was 0.13 eV off on average, or 12% of the gap (28% at worst), where guessing mid-gap is 26% off. Any that it didn't find in the gap (2) count as at its edge. That missed our pass mark, since it lacked over a fifth of the levels. It gave no value for 1 more. The tests of the method as it's run here weren't blind: the calculation, and our rules for which values count, were refined after results on those cases had been seen, though nothing was fitted to them. It usually binds a localised hole less deeply than the study in r²SCAN does."}, "values": {"host_band_gap_eV": 7.25, "stable_charges": [2, 1, -1], "transition_levels": [{"charges": "+2/+1", "above_valence_band_eV": 0.81, "below_conduction_band_eV": 6.44}, {"charges": "+1/-1", "above_valence_band_eV": 2.19, "below_conduction_band_eV": 5.05}]}}, "DD-RSH-CAM": {"method": {"name": "DD-RSH-CAM supercell at one k-point, with the atoms relaxed from where r²SCAN left them after a search in PBEsol, and corrected for its size, with r²SCAN's changes of energy in a larger supercell of 252 atoms", "program": "Our DFT code, after the semilocal runs in VASP 6.6.1, with our own scripts for the search, the relaxations and the size correction", "known_error": "As it's run here, against 9 measured levels of interstitials (all in Si or Ge), this method was 0.23 eV off on average, or 20% of the gap (54% at worst), and mostly too high, where guessing mid-gap is 26% off. Any that it didn't find in the gap (2) count as at its edge. That missed our pass mark, since it lacked over a fifth of the levels. It gave no value for 1 more. The tests of the method as it's run here weren't blind: the calculation, and our rules for which values count, were refined after results on those cases had been seen, though nothing was fitted to them. Localised holes have come out over 1 eV too deep, which for Li in MgO is over 150% of the measured depth."}, "values": {"host_band_gap_eV": 8.89, "stable_charges": [3, 2, 1, -1], "transition_levels": [{"charges": "+3/+2", "above_valence_band_eV": 0.42, "below_conduction_band_eV": 8.48}, {"charges": "+2/+1", "above_valence_band_eV": 1.88, "below_conduction_band_eV": 7.01}, {"charges": "+1/-1", "above_valence_band_eV": 3.4, "below_conduction_band_eV": 5.49}], "further_charges_may_be_stable": true}}}, "agreement": "The functionals r²SCAN, HSE06 and DD-RSH-CAM agree that this defect can turn positive (a donor level) or negative (an acceptor level), but not on its charges: in r²SCAN it is stable at a charge of +1, 0 and −1; in HSE06 at +2, +1 and −1; in DD-RSH-CAM at +3, +2, +1 and −1. A level counts here however deep it is, and needn't dope the crystal. In r²SCAN a state at a disputed charge isn't counted, so that difference may not be real. Further charges may be stable in r²SCAN and DD-RSH-CAM. Of the levels that can be compared, (+2/+1) differs most: HSE06 and DD-RSH-CAM put it 11% and 21% of the way up their gaps, and differ by 10% of the gap. Levels that aren't settled in r²SCAN are left out of this comparison, and may differ more. These results aren't independent: the hybrids start from r²SCAN's structures and spins, or from each other's, and try no other charge, and r²SCAN takes HSE06's band edges.", "formation_energy_from_the_elements_in_mid_gap": {"about": "The guest comes from its element at 0 K, and any atom that it replaces returns to its own, so no compound limits their chemical potentials. The Fermi level is in the middle of HSE06's gap, and each method has its own lowest charge there. The elements have r²SCAN's structures and magnetic orders in each method, but for weak moments and moves worth under 0.05 eV, and any change that r²SCAN found in a larger supercell is added in each. Unless it's noted otherwise, the r²SCAN and rev-vdW-DF2 values are VASP's, shifted by our DFT code's difference from it on single points in r²SCAN. The HSE06 value comes from the same code and supercells as its levels, with no dispersion forces. The rev-vdW-DF2 value comes from single points in VASP on r²SCAN's structures and spins, at each charge within 0.5 eV of the lowest in r²SCAN. HSE06's and rev-vdW-DF2's formation energies haven't been checked against measurements.", "r²SCAN": {"program": "VASP, shifted towards our DFT code", "charge": -1, "energy_eV": -0.26}, "HSE06": {"program": "our DFT code", "charge": -1, "energy_eV": -0.04, "by_charge_with_fermi_level_at_valence_band_top_eV": {"+2": -1.61, "+1": -0.8, "−1": 3.58}}, "rev-vdW-DF2": {"program": "VASP, shifted towards our DFT code", "charge": -1, "energy_eV": -0.35}, "agreement": {"on_the_sign": "too near zero to tell", "spread_eV": 0.31, "spread_as_percent_of_the_mean_size": 143}}, "explaining_quantities": {"about": "These are for the first supercell, and the charges that came out stable, except those whose energy is only an estimate. Each functional relaxes from the last one's structure, and stops once it's predicted to gain under 8 meV more (16 in r²SCAN, after its first step), so distances may be a few hundredths of an Å off its own minimum, or still the last one's. One k-point can split bonds that should be equal, by as much as 6% for a soft centre in a narrow gap, and so a splitting of that size doesn't show a real distortion. A guest's move off its site may be false too. Orbitals are Kohn–Sham ones at the supercell's one k-point, which misses the band edges, and count from that functional's own valence-band top with no correction for the cell's charge, so they aren't transition levels. The nearest atoms needn't all be bonded.", "host_band_edges_on_r²SCAN's_structure_with_the_mean_potentials_aligned": {"r²SCAN": {"valence_band_top_eV": 0.0, "conduction_band_bottom_eV": 5.95}, "HSE06": {"valence_band_top_eV": -0.82, "conduction_band_bottom_eV": 6.43}}, "host_static_permittivity_in_r²SCAN_principal_values": [11.6, 11.6, 11.6], "r²SCAN": {"moments_and_shares": "within VASP's atomic spheres", "by_charge": {"+1": {"nearest_atoms_Å": {"Si": [1.63], "Hf": [2.28], "O": [2.34, 2.5]}, "largest_move_of_a_host_atom_Å": 1.93, "the_cell's_moment_μB": 0, "highest_filled_orbital": {"eV": 0.06, "percent_on_the_guest": 1}, "lowest_empty_orbital": {"eV": 5.05, "percent_on_the_guest": 1}}, "0": {"nearest_atoms_Å": {"O": [1.9, 2.32, 2.38], "Si": [1.9]}, "largest_move_of_a_host_atom_Å": 0.73, "percent_of_the_trapped_carrier_on_the_guest": 30}, "-1": {"no_atom_moved_in_this_functional": true, "nearest_atoms_Å": {"Si": [1.84, 1.85], "O": [2.2, 2.2, 2.2, 2.2]}, "largest_move_of_a_host_atom_Å": 0.47, "the_cell's_moment_μB": 0, "highest_filled_orbital": {"eV": 0.33, "percent_on_the_guest": 18}, "lowest_empty_orbital": {"eV": 5.93, "percent_on_the_guest": 0}}}}, "HSE06": {"moments_and_shares": "Hirshfeld's and Voronoi's, in our DFT code", "by_charge": {"+2": {"nearest_atoms_Å": {"Si": [1.63], "O": [2.23, 2.49], "Hf": [2.33]}, "largest_move_of_a_host_atom_Å": 1.87, "the_cell's_moment_μB": 1, "moment_on_the_guest_μB": 0.0, "highest_filled_orbital": {"eV": -0.01, "percent_on_the_guest": 0}, "lowest_empty_orbital": {"eV": 2.29, "percent_on_the_guest": 0}}, "+1": {"nearest_atoms_Å": {"Si": [1.62], "Hf": [2.31], "O": [2.35, 2.48]}, "largest_move_of_a_host_atom_Å": 1.94, "the_cell's_moment_μB": 0, "highest_filled_orbital": {"eV": 0.08, "percent_on_the_guest": 1}, "lowest_empty_orbital": {"eV": 6.97, "percent_on_the_guest": 3}}, "-1": {"nearest_atoms_Å": {"Si": [1.84, 1.84], "O": [2.19, 2.19, 2.2, 2.2]}, "largest_move_of_a_host_atom_Å": 0.46, "the_cell's_moment_μB": 0, "highest_filled_orbital": {"eV": 0.27, "percent_on_the_guest": 14}, "lowest_empty_orbital": {"eV": 7.19, "percent_on_the_guest": 1}}}}, "DD-RSH-CAM": {"moments_and_shares": "Hirshfeld's and Voronoi's, in our DFT code", "by_charge": {"+3": {"nearest_atoms_Å": {"Si": [1.63], "O": [2.34, 2.4], "Hf": [2.41]}, "largest_move_of_a_host_atom_Å": 2.08, "the_cell's_moment_μB": 0, "highest_filled_orbital": {"eV": -0.09, "percent_on_the_guest": 0}, "lowest_empty_orbital": {"eV": 6.75, "percent_on_the_guest": 1}}, "+2": {"nearest_atoms_Å": {"Si": [1.61], "O": [2.24, 2.47], "Hf": [2.35]}, "largest_move_of_a_host_atom_Å": 1.88, "the_cell's_moment_μB": 1, "moment_on_the_guest_μB": 0.0, "highest_filled_orbital": {"eV": -0.03, "percent_on_the_guest": 0}, "lowest_empty_orbital": {"eV": 4.49, "percent_on_the_guest": 1}}, "+1": {"nearest_atoms_Å": {"Si": [1.6], "Hf": [2.33], "O": [2.34, 2.46]}, "largest_move_of_a_host_atom_Å": 1.91, "the_cell's_moment_μB": 0, "highest_filled_orbital": {"eV": 0.07, "percent_on_the_guest": 1}, "lowest_empty_orbital": {"eV": 8.72, "percent_on_the_guest": 3}}, "-1": {"nearest_atoms_Å": {"Si": [1.82, 1.82], "O": [2.17, 2.17, 2.18, 2.18]}, "largest_move_of_a_host_atom_Å": 0.43, "the_cell's_moment_μB": 0, "highest_filled_orbital": {"eV": 0.22, "percent_on_the_guest": 12}, "lowest_empty_orbital": {"eV": 8.86, "percent_on_the_guest": 0}}}}}, "structure": {"host": {"relaxed_in": "r²SCAN", "relaxed_by": "our DFT code", "origin_choice": 2, "cell": {"a": 6.581, "c": 5.971}, "sites": [["Hf", "4a", 0, 0.75, 0.125], ["Si", "4b", 0, 0.25, 0.375], ["O", "16h", 0, 0.0654, 0.1948]], "starting_structure": "a measured one from the Crystallography Open Database"}, "defect_in_r²SCAN": {"supercell_vectors_Å": [[6.581, -6.581, 5.971], [6.581, 6.581, 5.971], [-6.581, -6.581, 5.971]], "the_16_nearest_atoms_from_the_guest_by_charge_Å": {"+1": [["Si", -0.07, 1.45, 0.74], ["Hf", -0.11, -2.15, -0.76], ["O", -0.53, -0.61, -2.19], ["O", -0.07, 2.44, -0.51], ["O", 1.16, 1.43, 1.76], ["O", -1.3, 1.39, 1.74], ["O", 1.13, -2.07, 1.06], ["O", -1.29, -2.03, 1.06], ["Hf", -0.07, 1.44, -2.51], ["Si", -0.08, -2.0, 2.14], ["O", 1.94, -1.95, -1.28], ["O", 1.94, 1.28, -1.95], ["O", 3.17, 0.1, 0.22], ["O", -2.14, 1.4, -1.96], ["O", -2.19, -2.08, -1.2], ["O", -0.07, -0.75, 3.18]], "0": [["O", -1.89, 0.07, -0.2], ["Si", -1.18, 1.22, 0.87], ["O", 2.28, 0.06, 0.45], ["O", 0.01, 1.3, 2.0], ["O", 0.95, 1.32, -1.76], ["Hf", -1.16, -2.05, -0.6], ["O", 0.05, -2.11, 1.3], ["O", 0.93, -2.1, -1.03], ["Si", 2.15, 1.28, -0.64], ["O", -1.11, 2.42, -0.24], ["Hf", -1.19, 1.3, -2.15], ["O", -1.13, -0.79, -2.48], ["Hf", 2.14, -2.03, 0.87], ["O", 2.11, 2.48, 0.46], ["Si", -1.16, -2.06, 2.38], ["O", -2.38, 1.32, 1.99]], "-1": [["Si", -1.57, 0.64, 0.73], ["Si", 1.58, 0.64, -0.71], ["O", 0.49, 0.81, -1.98], ["O", -2.11, -0.54, -0.33], ["O", -0.48, 0.8, 1.99], ["O", 2.11, -0.54, 0.35], ["O", -1.63, 1.9, -0.34], ["O", 1.63, 1.9, 0.35], ["O", 0.44, -2.52, -1.14], ["O", -0.43, -2.52, 1.16], ["Hf", -1.66, 0.72, -2.24], ["Hf", 1.67, 0.72, 2.26], ["Hf", -1.67, -2.54, -0.73], ["Hf", 1.68, -2.54, 0.75], ["O", -1.62, -1.34, -2.65], ["O", 1.63, -1.35, 2.67]]}}}, "notes": {"on all the methods": ["Charges from +3 to −1 were calculated, in a supercell of 96 atoms whose images lie 11.1 Å apart. There, at one mean-value k-point, away from Γ, VASP relaxed 80 defect structures with PBEsol, and then, with r²SCAN, the best at each charge that the defect held. A relaxation stops, often at its first step in the second functional, once it is predicted to gain under 4 meV more in the first or 8 meV in the second (16 after its first step), and that gain is counted. One that runs out of steps may have up to 50 meV left. The size correction (after Kumagai and Oba) uses a static permittivity of 11.6. Of the structures in PBEsol, 48 began from random places, at charges of +3, +2, +1 and −1, and 22 of these came to no usable end. Where PBEsol left other forms near the best there, the lowest few were relaxed in r²SCAN too. Last, eight in PBEsol began from the best structure of a nearby charge. That stage found no clearly lower state that is counted.", "Only its likeliest places and some random ones were calculated, so a lower one may have been missed.", "A guest that takes a host atom's site, and leaves that atom between the others, can count as this defect too, but the search often misses such forms. The values aren't compared with those of the two as separate defects, which may cost less.", "Only the nearest neighbours are listed, so longer bonds may be left out.", "Every value leaves out spin–orbit coupling, which in r²SCAN hardly changes the host's gap.", "The host was relaxed with its symmetry kept. On a coarser k-mesh that both codes took, VASP's gap with the supercell's PAW files differs from our DFT code's in HSE06 by −0.108 eV (−1.5%), and in DD-RSH-CAM by −0.195 eV (−2.2%). The conduction-band bottom is set by our DFT code's gap, so depths below it from VASP's cells would change by as much against VASP's own.", "DD-RSH-CAM's share of exact exchange comes from the electronic permittivity in r²SCAN, and wasn't made self-consistent. Fitted to the screening in the random-phase approximation on r²SCAN's bands, its inverse range is 1.49 Å⁻¹.", "The search can still miss a lower structure. In 91 settled defects of a random sample, twelve further random starting structures at each charge that they held lowered the least energy at some Fermi level by over 0.1 eV in 11, in r²SCAN's first supercell. The median of those falls was 0.4 eV (17% of the gap), and the largest 1.9 eV. Counting unstable charges too, 27 of 424 states fell by over 0.1 eV. This record's values include no such further random structures.", "To scale any error here, 0.1 eV is 1.4% of this crystal's gap in HSE06. The tests and other runs of ours that the methods' notes cite mostly used earlier builds of the programs."], "on r²SCAN": ["Aligned by the mean electrostatic potential, HSE06's valence-band top lies 0.82 eV below r²SCAN's, and its conduction-band bottom 0.48 eV above r²SCAN's, whose gap is 5.95 eV with the supercell's settings. Unless it is said below, a deep level stays put while those edges move, so its depth changes by that edge's shift.", "With r²SCAN, VASP also relaxed the states that are stable or nearly so in a larger supercell, of 252 atoms whose images lie 14.5 Å apart, and corrected them likewise. That changed their energies by −0.02 eV at +1, −0.03 eV at 0 with the hole trapped and 0.00 eV at −1. The results include those changes, while the structures and the relaxation that follows a capture are the first cell's. Any other charge takes the change of the nearest one that was repeated without a trapped carrier. Counting from the valence-band top, the first cell alone gave (+1/0) unsettled at 1.82 eV; (0/−1) at 2.32 eV.", "The level (+1/0) isn't settled, since if the localised hole comes out too deep, it comes out too near the valence band. The crossing (+1/−1) doesn't depend on that, and lies 2.08 eV above the valence-band top. At the level (0/−1) the hole is localised on and around one O (one with 2 Hf and 1 Si neighbours). Its energy is taken from the orbital that it empties, in the distorted cell with that orbital filled, since r²SCAN would spread it out, and moves with the valence-band top from r²SCAN to HSE06.", "At a charge of −1, it has 2 Si at 1.84 Å and 4 O at 2.20 Å. At a charge of +1, it has 1 Si at 1.63 Å and 1 Hf at 2.28 Å, and one O atom has moved 1.9 Å away from it, and two O have formed a bond of 1.48 Å. At a charge of 0 the defect has the localised hole. 59% of its orbital is on one O, with 30% on one F nearby. The O's bond to Si, of 1.67 Å, lengthens by 0.05 Å, and its 2 bonds to Hf, of 2.09 to 2.33 Å, lengthen by between 0.08 and 0.19 Å. The O moves 0.24 Å relative to those neighbours. A bond breaks between one F and one Si, which part from 1.85 to 2.58 Å.", "From its element at 0 K, whatever else that would form, it costs 2.73 eV less.", "At a charge of 0 the defect can capture an electron from the conduction-band bottom, which frees 4.90 eV. The atoms then move, by 4.2 amu^½ Å in mass-weighted distance, and give 1.98 eV to phonons, so the emission peaks at 2.92 eV. Of that relaxation, 0.37 eV is the correction for the cell's size, mostly for the ions' polarisation beyond it. The motion and its forces are only those within the cell. By the forces that set off that motion, the phonons' mean energy is 74 meV, and so the Huang–Rhys factor is 27. That makes the band 0.90 eV wide at half its height in the cold, and 0.95 eV at 300 K. The two states' parabolas cross 1.1 eV up, which is the classical barrier to capture without light. Any error in HSE06's gap passes into these energies. Stiff modes rule the phonons' mean energy, so the Huang–Rhys factor is a lower bound. The electron is taken from its band's edge, though by this method it first traps itself in this crystal, by 0.55 eV, which would lower the zero-phonon line by as much. In our tests of an earlier version of this method in GaN, emission peaks were 0.15 to 0.9 eV too low, or 4 to 26% of its gap.", "These further numbers aren't settled. A state at a charge of +2 isn't counted, since this method can't put a further, loosely held hole on the same footing as the trapped first one. If it is counted, then by r²SCAN's own states, at +3, +2, +1, 0 and −1, without the trapped one, (+2/+1) lies 0.81 eV above the valence-band top.", "By this method a hole also traps itself in the perfect crystal, by 0.36 eV, so no more than the rest of its depth binds it to the defect.", "These numbers aren't settled, and are only for information. Counted from the valence-band top, the runs put the level (+1/0) at 1.81 eV.", "F₂ and O₂ are taken as no richer than at 1000 K and 1 bar, and all else is at 0 K. With the Fermi level less than 1.15 eV below the conduction-band bottom its energy is below zero, so it would form until it had pushed the Fermi level back.", "The charge 0 is stable by only 0.27 eV, which is within this method's error, so it may not be stable at all. HSE06 often makes so wide a gap too narrow, by a few tenths of an eV or, in the widest, by over 2 eV, so levels may lie further from one edge or both than is given, and one just inside the true gap may be missed. The edges' error also passes into the formation energies of charged states, and of those with a shallow or localised carrier.", "The chemical potentials rest on energies at 0 K in r²SCAN, by our DFT code, of the elements, the host and any competing phases, each relaxed within its symmetry and searched for lower magnetic states in small cells. Those phases were picked from lists of known and predicted crystals by earlier calculations and learned potentials' estimates, so one may have been missed. Unmeasured cells that seem to be only the host with a little of the guest weren't counted.", "Between the charges +1 and −1 this F's Bader charge changes by only 0.03 e, so the carriers that make that difference probably lie mostly on the host's atoms.", "At a charge of +1 it has in effect taken one O's site in the first supercell, so the atom without a site is the host's."], "on HSE06": ["Our DFT code then relaxed the perfect cell and seven of the defect's structures in HSE06, on the same lattice. The perfect cell's atoms moved by up to 0.01 Å, which gained 0.07 eV, and the defect's structures were given the same moves beforehand. The valence-band top and the gap of 7.24 eV are HSE06's by our DFT code for the crystal's own cell, whose atoms were relaxed likewise, but on a k-mesh and with its symmetry kept. That hardly changed the gap.", "At each structure's end our DFT code searched for a lower electronic state, with the net spin free. The atoms were held in that search, so it can miss a state that is lower only once they have moved. For the states that count it found none more than 0.03 eV lower.", "At a charge of 0 the defect was also relaxed from the structure and spin that it has in DD-RSH-CAM, which gave no clearly lower state that it holds tightly.", "With r²SCAN, VASP also relaxed the states that are stable or nearly so in a larger supercell, of 252 atoms whose images lie 14.5 Å apart, and corrected them likewise. That changed their energies by −0.02 eV at +1, −0.03 eV at 0 and 0.00 eV at −1. HSE06 wasn't run in that cell, and its energies at those charges are given the same changes. Any other charge takes the change of the nearest one that was repeated without a trapped carrier. Where its own hole is spread and not trapped, that state takes the change of the one without it.", "As the Fermi level rises through the gap, the defect's charge goes from +2 to +1, then −1. (+2/+1) lies 0.81 eV above the valence-band top and 6.44 eV below the conduction-band bottom. (+1/−1) lies 2.19 eV above the valence-band top and 5.05 eV below the conduction-band bottom. It takes more than one electron at once (negative U), and there the charge 0 lies 0.43 eV higher.", "Counting from the valence-band top, the study from r²SCAN's energies, in the same gap, has (+1/0) unsettled at 1.81 eV; (0/−1) at 2.34 eV. That study's energy at a charge of 0 isn't plain r²SCAN's, whose self-interaction tends to spread a carrier. The trapped hole's energy is taken from its orbital, as calculated in the same structure without that carrier.", "At a charge of −1, it has 2 Si at 1.84 Å and 4 O at 2.20 Å. At a charge of +1, it has 1 Si at 1.62 Å and 1 Hf at 2.31 Å, and one O atom has moved 1.9 Å away from it, and two O have formed a bond of 1.43 Å. At a charge of +2, with one unpaired electron and 86% of the atoms' spin on two O, it has 1 Si at 1.63 Å and 1 Hf at 2.33 Å, and one O atom has moved 1.9 Å away from it, and two O have formed a bond of 1.29 Å.", "At a charge of +3 it can rearrange, but the best such structure that was found misses being stable by 0.48 eV where it comes nearest: it has 1 Si at 1.66 Å and 1 Hf at 2.38 Å, and one O atom has moved 2.1 Å away from it, and two O have formed a bond of 1.37 Å.", "The defect's own relaxation in HSE06 gained 0.64 eV at +3, 0.19 eV at +2, 0.06 eV at +1, 0.05 eV at 0 and 0.01 eV at −1. With self-interaction taken out, the study in r²SCAN traps a hole 2.34 eV from the valence-band top, at a charge of 0. Methods can differ by half an eV or more on such a carrier, even on one structure.", "The following capture's numbers are only for information, and aren't settled, since one of its two states isn't counted as stable. At a charge of 0 the defect can capture an electron from the conduction-band bottom, which frees 5.48 eV. The atoms then move, by 4.4 amu^½ Å in mass-weighted distance, and give 2.05 eV to phonons, so the emission peaks at 3.43 eV. Of that relaxation, 0.39 eV is the correction for the cell's size, mostly for the ions' polarisation beyond it. The motion and its forces are only those within the cell. By the forces that set off that motion, the phonons' mean energy is 73 meV, and so the Huang–Rhys factor is 28. That makes the band 0.91 eV wide at half its height in the cold, and 0.97 eV at 300 K. The two states' parabolas cross 1.4 eV up, which is the classical barrier to capture without light. Any error in HSE06's gap passes into these energies. This capture is at the level (0/−1), 1.76 eV above the valence-band top and 5.48 eV below the conduction-band bottom. That isn't among the levels above, since the state at a charge of 0 misses being stable by 0.43 eV where it comes nearest. In that state, with one unpaired electron and 67% of the atoms' spin on one O, it has 2 Si at 1.85 to 2.60 Å, 1 O at 1.91 Å and 2 Hf at 2.43 to 2.76 Å, and one O atom has moved 0.8 Å away from it.", "HSE06 often makes so wide a gap too narrow, by a few tenths of an eV or, in the widest, by over 2 eV, so levels may lie further from one edge or both than is given, and one just inside the true gap may be missed.", "The search can miss holes that are trapped on separate anions, and the hybrid was given a further start for them only where its notes say so, on one choice of atoms. So a state with several holes may lie lower than any here, by some tenths of an eV or more, which would move or add levels on the valence band's side.", "At a charge of +2 and +1 it has in effect taken one O's site in the first supercell, so the atom without a site is the host's."], "on DD-RSH-CAM": ["Our DFT code then relaxed the perfect cell and six of the defect's structures in DD-RSH-CAM, on the same lattice. The perfect cell's atoms moved by up to 0.01 Å, which gained 0.30 eV, and the defect's structures were given the same moves beforehand. The valence-band top and the gap of 8.89 eV are DD-RSH-CAM's by our DFT code for the crystal's own cell, whose atoms were relaxed likewise, but on a k-mesh and with its symmetry kept. That narrowed the gap by 0.03 eV. DD-RSH-CAM's share of exact exchange falls from 100% at short range to 27% at long range, which is the inverse of the crystal's electronic permittivity, and is half way between at 0.3 Å. Where a band edge is made of d levels whose shell isn't full, DD-RSH-CAM's gap can be far too wide: by 1 to 3 eV in the monoxides from MnO to NiO (Liu et al., 2020, J. Phys.: Condens. Matter 32, 015502). In our tests it is 0.7 eV too wide in TiO₂, whose shell is empty, and in LiCoO₂, whose cobalt has no moment, it is 6.5 eV where HSE06 gives 4.2.", "At each structure's end our DFT code searched for a lower electronic state, with the net spin free. The atoms were held in that search, so it can miss a state that is lower only once they have moved. For the states that count it found none more than 0.03 eV lower.", "With r²SCAN, VASP also relaxed the states that are stable or nearly so in a larger supercell, of 252 atoms whose images lie 14.5 Å apart, and corrected them likewise. That changed their energies by −0.02 eV at +1, −0.03 eV at 0 and 0.00 eV at −1. DD-RSH-CAM wasn't run in that cell, and its energies at those charges are given the same changes. Any other charge takes the change of the nearest one that was repeated without a trapped carrier. Where its own hole is spread and not trapped, that state takes the change of the one without it.", "As the Fermi level rises through the gap, the defect's charge goes from +3 to +2, then +1, then −1. (+3/+2) lies 0.42 eV above the valence-band top and 8.48 eV below the conduction-band bottom. (+2/+1) lies 1.88 eV above the valence-band top and 7.01 eV below the conduction-band bottom. (+1/−1) lies 3.40 eV above the valence-band top and 5.49 eV below the conduction-band bottom. It takes more than one electron at once (negative U), and there the charge 0 lies 0.42 eV higher.", "Counting from the valence-band top, the study from r²SCAN's energies, in HSE06's gap of 7.2 eV, has (+1/0) unsettled at 1.81 eV; (0/−1) at 2.34 eV. That puts (0/−1) 4.90 eV below HSE06's conduction-band bottom. That study's energy at a charge of 0 isn't plain r²SCAN's, whose self-interaction tends to spread a carrier. The trapped hole's energy is taken from its orbital, as calculated in the same structure without that carrier.", "At a charge of −1, it has 2 Si at 1.82 Å and 4 O at 2.18 Å. At a charge of +1, it has 1 Si at 1.60 Å and 1 Hf at 2.33 Å, and one O atom has moved 1.9 Å away from it, and two O have formed a bond of 1.41 Å. At a charge of +2, with one unpaired electron and 91% of the atoms' spin on two O, it has 1 Si at 1.61 Å and 1 Hf at 2.35 Å, and one O atom has moved 1.9 Å away from it, and two O have formed a bond of 1.26 Å. At a charge of +3, it has 1 Si at 1.63 Å and 1 Hf at 2.41 Å, and one O atom has moved 2.1 Å away from it, and two O have formed a bond of 1.37 Å.", "The defect's own relaxation in DD-RSH-CAM gained 1.35 eV at +3, 0.36 eV at +2, 0.12 eV at +1, 0.71 eV at 0 and 0.03 eV at −1. With self-interaction taken out, the study in r²SCAN traps a hole 2.34 eV from the valence-band top, at a charge of 0. Methods can differ by half an eV or more on such a carrier, even on one structure.", "The following capture's numbers are only for information, and aren't settled, since one of its two states isn't counted as stable. At a charge of 0 the defect can capture an electron from the conduction-band bottom, which frees 5.92 eV. The atoms then move, by 4.3 amu^½ Å in mass-weighted distance, and give 2.30 eV to phonons, so the emission peaks at 3.62 eV. Of that relaxation, 0.39 eV is the correction for the cell's size, mostly for the ions' polarisation beyond it. The motion and its forces are only those within the cell. By the forces that set off that motion, the phonons' mean energy is 72 meV, and so the Huang–Rhys factor is 32. That makes the band 0.96 eV wide at half its height in the cold, and 1.02 eV at 300 K. The two states' parabolas cross 1.4 eV up, which is the classical barrier to capture without light. Any error in DD-RSH-CAM's gap passes into these energies. This capture is at the level (0/−1), 2.97 eV above the valence-band top and 5.92 eV below the conduction-band bottom. That isn't among the levels above, since the state at a charge of 0 misses being stable by 0.42 eV where it comes nearest. In that state, with one unpaired electron and 75% of the atoms' spin on one O, it has 2 Si at 1.75 to 2.54 Å, 1 O at 1.91 Å and 1 Hf at 2.59 Å, and one O atom has moved 0.8 Å away from it.", "The search didn't go past a charge of +3, at which two O are bonded to each other. Such a state can often take a further hole, so a higher charge may be stable.", "The search can miss holes that are trapped on separate anions, and the hybrid was given a further start for them only where its notes say so, on one choice of atoms. So a state with several holes may lie lower than any here, by some tenths of an eV or more, which would move or add levels on the valence band's side.", "At a charge of +3, some of the holes are in a bond between the host's own O atoms. In DD-RSH-CAM the lowest such bond that we found in the perfect crystal, calculated likewise, has its own level (+2/0) 0.98 eV above the valence-band top. To move two of the defect's holes into one far away would cost 0.26 eV at +3 (by that bond's energy in the first supercell). The perfect crystal wasn't tried with several such bonds, which may attract each other, so a level at which a second one forms may still be the host's.", "At a charge of +3, +2 and +1 it has in effect taken one O's site in the first supercell, so the atom without a site is the host's."]}, "run_times": ["HSE06 single point, with a search for lower states, in our DFT code (96 atoms): 19 s on one H200.", "HSE06 relaxation, with a search for lower states, in our DFT code (96 atoms): 14 s on one H200.", "HSE06 band edges of the host in our DFT code (12 atoms): 18 s on 16 vCPUs (AMD EPYC).", "HSE06 relaxation of the host's own cell in our DFT code (12 atoms): 39 s on 8 vCPUs (AMD EPYC).", "HSE06 band edges of the host in our DFT code (12 atoms): 88 s on 8 vCPUs (Intel Xeon).", "HSE06 relaxation, with a search for lower states, in our DFT code, 7 runs (97 atoms): 1,007 to 3,934 s each on 8 vCPUs (AMD EPYC, Intel Xeon).", "DD-RSH-CAM single point, with a search for lower states, in our DFT code (96 atoms): 42 s on one H200.", "DD-RSH-CAM relaxation, with a search for lower states, in our DFT code (96 atoms): 26 s on one H200.", "DD-RSH-CAM band edges of the host in our DFT code (12 atoms): 33 s on 16 vCPUs (AMD EPYC).", "DD-RSH-CAM relaxation of the host's own cell in our DFT code (12 atoms): 637 s on 8 vCPUs (Intel Xeon).", "DD-RSH-CAM band edges of the host in our DFT code (12 atoms): 148 s on 8 vCPUs (Intel Xeon).", "DD-RSH-CAM relaxation, with a search for lower states, in our DFT code, 7 runs (97 atoms): 1,349 to 9,580 s each on 8 vCPUs (AMD EPYC, Intel Xeon).", "HSE06 single point, with a search for lower states, in our DFT code (97 atoms): 399 s on 8 vCPUs (Intel Xeon).", "DD-RSH-CAM single point, with a search for lower states, in our DFT code (97 atoms): 1,136 s on 8 vCPUs (Intel Xeon).", "HSE06 single point of a reference in our DFT code (2 atoms): 5 s on 8 vCPUs (AMD EPYC).", "r²SCAN single point, with a search for lower states, in our DFT code, 4 runs (96 to 97 atoms): 104 to 252 s each on 8 vCPUs (Intel Xeon).", "r²SCAN single point of a reference in our DFT code (2 atoms): 5 s on 8 vCPUs (AMD EPYC)."]}